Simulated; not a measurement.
{"formula": "KAg2NpCl8", "space_group": "P-1", "property": "magnetic ground state among collinear orders", "method": {"name": "r²SCAN+rVV10", "program": "dft", "known_error": "On compounds of Ce, Yb and the actinides in our tests, it told rightly whether a magnet has a net moment or is an antiferromagnet in 29 of 41, and gave moments to 30 of 43 that have no magnetic order."}, "notes": ["The moments are spins alone, and a site's is that within a sphere whose radius is about 0.4 of its atom's shortest bond.", "A label such as Cl2 counts that element's sites, in the structure's order.", "The values with spin–orbit coupling rest on a further run, with no atom moved and the spins started along c. All the others leave it out. A small change in an actinide's spin doesn't show that the coupling matters little.", "A partly filled 5f shell has several states in r²SCAN, and a calculation can end in one that is up to 0.1 eV per atom above the lowest, with another gap and another ranking of the magnetic orders.", "The moments on neptunium are the spins alone, without the orbital moment, which opposes the spin and is usually as large or larger. The real moments on neptunium, and their order, may be quite different, or they may vanish.", "r²SCAN puts the filled 5f levels of neptunium too high and the empty ones too low, so the real gap may be much wider than r²SCAN's, as it was by 1.5 to 2 eV in our tests of three dioxides."], "caution": "Some of these results are doubtful; see the notes after them.", "values": {"magnetic_order": "ferromagnetic", "kind_of_order_is_decided_in_this_method": false, "net_moment_μB_per_formula_unit": 2.0, "magnetisation_T": 0.072, "site_moments_μB": {"Ag": -0.18, "Np": 2.83, "Cl2": -0.05, "Cl3": -0.07, "Cl4": -0.19}, "with_spin_orbit": {"sizes_of_spin_moments_μB": {"Ag": 0.18, "Np": 2.68, "Cl": {"from": 0.02, "to": 0.19}}, "net_spin_moment_μB_per_formula_unit": 1.88}, "without_it_on_the_same_k_points": {"sizes_of_spin_moments_μB": {"Ag": 0.18, "Np": 2.83, "Cl": {"from": 0.02, "to": 0.19}}, "net_spin_moment_μB_per_formula_unit": 2.0}, "list_of_orders": [{"order": "parallel spins", "energy_meV_per_magnetic_atom": 0}, {"order": "spins opposed in none of the Np–Np pairs at 6.27 Å, all at 6.32 Å and all at 8.62 Å", "energy_meV_per_magnetic_atom": 1.3}, {"order": "spins opposed in half of the Np–Np pairs at 6.27 Å, none at 6.32 Å and half at 8.62 Å", "energy_meV_per_magnetic_atom": 4.6}, {"order": "spins opposed in all of the Np–Np pairs at 6.27 Å, none at 6.32 Å and all at 8.62 Å", "energy_meV_per_magnetic_atom": 10.9}]}, "structure": {"cell": {"a": 6.316, "b": 6.272, "c": 9.409, "alpha": 117.02, "beta": 91.71, "gamma": 99.71}, "sites": [["K", "1a", 0, 0, 0], ["Ag", "2i", 0.4531, 0.2576, 0.7936], ["Np", "1b", 0, 0, 0.5], ["Cl", "2i", 0.0847, 0.6779, 0.2215], ["Cl", "2i", 0.1703, 0.8147, 0.6626], ["Cl", "2i", 0.3781, 0.2654, 0.5316], ["Cl", "2i", 0.4948, 0.2735, 0.0609]], "relaxed_in": "r²SCAN+rVV10", "starting_structure": "a calculated one from the Alexandria database"}, "ground_state": {"method": "r²SCAN+rVV10", "program": "dft", "energy_above_hull_meV_per_atom": 49}, "notes_on_the_results": {"notes": ["By their coarse meshes of k-points, the list's energies can be several meV off.", "The crystal's relaxation moved far from the starting structure.", "The magnetic order is undecided, since the lowest states are too close to rank with confidence. One of them has opposed spins and no net moment, and the values are for another.", "This is the lowest state found from 25 collinear starts. The list's distances and energies, per Np, are from rougher runs with fewer k-points, on the structure relaxed from parallel spins. With the full k-points, and relaxed only where that promised a gain, the best other state lies 1.3 meV per Np higher. The list leaves out further states, from +11.8 up."]}}